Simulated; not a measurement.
{"formula": "BeSeO3·H2O", "space_group": "P2_12_12_1", "property": "band gap under pressure", "method": {"name": "r²SCAN, from cells of slightly less and more volume with the shape and atoms relaxed, at 0 K", "program": "dft", "known_error": "In our tests of r²SCAN on nine mostly stiff crystals without moments, the gap's dE/d ln V was on average 1.0 eV from the measured one and its dE/dP 7 meV per GPa, though a soft crystal's error per GPa can be many times that."}, "notes": ["The remaining notes are on the crystal's structure and ground state.", "The gap in r²SCAN is typically 20 to 30% too narrow, by our tests."], "caution": "Some of these results are doubtful; see the notes after them.", "structure": {"cell": {"a": 5.593, "b": 7.524, "c": 7.819}, "sites": [["Be", "4a", 0.114, 0.2383, 0.2323], ["H", "4a", 0.1325, 0.5918, 0.5588], ["H", "4a", 0.2269, 0.5381, 0.1845], ["Se", "4a", 0.2077, 0.0842, 0.5764], ["O", "4a", 0.091, 0.0874, 0.0836], ["O", "4a", 0.1614, 0.767, 0.2117], ["O", "4a", 0.21, 0.8302, 0.8841], ["O", "4a", 0.2336, 0.4152, 0.142]], "relaxed_in": "r²SCAN", "starting_structure": "a calculated one from the Materials Project"}, "values": {"gap_slope_with_pressure_meV_per_GPa": -33.7, "gap_slope_with_log_volume_eV": 0.85, "least_direct_gap_slope_with_log_volume_eV": 0.85, "hydrostatic_bulk_modulus_GPa": 25.1}, "ground_state": {"method": "r²SCAN", "program": "dft", "energy_above_hull_meV_per_atom": 0, "band_gap_eV": 5.45, "magnetic_order": "none"}, "notes_on_the_results": {"notes": ["With 2% less and more volume (steps of 0.02 in ln V), and the shape and atoms relaxed, the pressure changes by +0.53 and −0.47 GPa, which is a bulk modulus of 25.1 GPa. Each 1% of volume changes a by 0.70%, b by 0.26% and c by 0.04%.", "The r²SCAN gap changes by −16 meV when squeezed and by +18 meV when stretched, so dE/d ln V is 0.85 eV and dE/dP is −33.7 meV per GPa.", "The gap stays direct, so the least direct gap has nearly the same slope.", "A slope of under 1 eV in the volume is within the method's error, so even its sign is unsure."]}, "run_times": {"this_property": ["r²SCAN relaxation in a fixed cell, 6 runs (32 atoms, 120 k-points): from 19 s (2 steps) to 50 s (7 steps) on 16 vCPUs (AMD EPYC), summing to 3.2 min.", "r²SCAN single point with band energies, 3 runs (32 atoms, 36 k-points): from 10 s to 14 s (both of those: bands at 46 k-points) on 16 vCPUs (AMD EPYC), summing to 37 s.", "Together these used 61 vCPU-minutes."]}}